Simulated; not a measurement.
{"formula": "La2Au6Ge3", "space_group": "P-62m", "property": "Mössbauer parameters", "of": {"nucleus": "197Au"}, "method": {"name": "r²SCAN", "program": "our DFT code", "known_error": "Those of linear gold(I) were 11 to 38% too small, and those of square-planar gold(III) up to 1.9 mm/s off, most of all where the measured one is near zero."}, "notes": ["Spin–orbit coupling is left out, which can move the gradients at and beside Au. In our tests it moved some heavy elements' by next to nothing, and Bi's in Bi₂Se₃ by over half.", "The line was fitted to shifts from −1.47 to +2.45 mm/s, so one outside that range may be further off."], "structure": {"cell": {"a": 7.796, "c": 4.483}, "sites": [["La", "2c", "1/3", "2/3", 0], ["Au", "3f", 0.2078, 0, 0], ["Au", "3g", 0.6767, 0, 0.5], ["Ge", "3g", 0.3527, 0, 0.5]], "relaxed_in": "r²SCAN", "starting_structure": "a calculated one from the Alexandria database"}, "values": {"sites": {"Au1": {"isomer_shift_mm_per_s": null, "quadrupole_splitting_mm_per_s": 1.71, "Vzz_1e21_V_per_m2": 15.8, "asymmetry": 0.33, "Vzz_axis": "at right angles to c"}, "Au2": {"isomer_shift_mm_per_s": null, "quadrupole_splitting_mm_per_s": 2.12, "Vzz_1e21_V_per_m2": 19.7, "asymmetry": 0.31, "Vzz_axis": "along c"}}}, "ground_state": {"method": "r²SCAN", "program": "our DFT code", "energy_above_hull_meV_per_atom": 18, "magnetic_order": "none"}, "repeats": [{"of": "a Mössbauer calculation", "report": ["Where the record gives no value, any figure that this repeat has for it isn't a value either.", "Mössbauer parameters of ¹⁹⁷Au, by VASP in r²SCAN, for the crystal at rest and without moments. Every atom is held where it was in our DFT code's calculation of the quadrupole splitting.", "Au1: quadrupole splitting +2.03 mm/s, from Vzz = +19.1 at right angles to c and η = 0.14.", "Au2: quadrupole splitting +2.52 mm/s, from Vzz = +23.3 along c and η = 0.33.", "The isomer shift isn't repeated, since VASP gives no density at a nucleus.", "Vzz is in 10²¹ V/m², and the splitting is for Q = +547 mb.", "Spin–orbit coupling is left out, which can move the gradients at and beside Au.", "The number of sites follows from the structure, which the repeat holds, so it isn't checked.", "In our repeats of about 150 crystals, VASP's gradients of over 10²¹ V/m² at Os to Hg differed in size from those of our DFT code by a median 19%, and were the larger four times in five."]}], "notes_on_the_results": {"notes": ["The parameters are for atoms at rest. Velocities are for the γ ray of 77.3 keV. The splitting has the sign of eQVzz, for the ground level's tabulated quadrupole moment Q of +547 mb (Stone, IAEA, INDC(NDS)-0833, 2021). A site's number counts its element's sites in the structure's order.", "At Au1 the isomer shift comes out as +3.08 mm/s.", "At Au2 the isomer shift comes out as +2.78 mm/s.", "By Löwdin's projections in our DFT code, Au1's d orbitals hold 9.62 electrons, and dxy + dx²−y² − (dxz + dyz)/2 − dz² is −0.06, with z along the axis of Vzz; Au2's d orbitals hold 9.61 electrons, and dxy + dx²−y² − (dxz + dyz)/2 − dz² is −0.07, with z along the axis of Vzz. These counts move charge from anions to cations, so they compare only between sites with like neighbours, and to about 0.03 electron. A positive imbalance makes Vzz more positive, but uneven p orbitals, which aren't counted, often outweigh it.", "The isomer shift is against a source in Pt, from the density at the nucleus by a straight line that is fitted to the measured shifts of 12 sites. It misses those by nearly a fifth of their range, so the shift isn't given as a value."]}, "run_times": {"this_property": ["Our DFT code, r²SCAN single point with electric field gradients (11 atoms, 896 k-points): 97 s on 4 vCPUs (Intel Xeon).", "Our DFT code, r²SCAN single point with electric field gradients on a coarser k-mesh as a check (11 atoms, 539 k-points): 31 s on 4 vCPUs (Intel Xeon).", "Our DFT code, r²SCAN single point (11 atoms, 539 k-points): 49 s on 4 vCPUs (AMD EPYC).", "Together these used 12 vCPU-minutes."]}}